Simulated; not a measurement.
{"formula": "K2LiAlH6", "space_group": "R-3m", "property": "point defect", "of": {"defect": "Li on Al's site", "site": ["Al", "3a", 0, 0, 0]}, "method": {"name": "HSE06 supercell at one k-point, with the atoms held where r²SCAN left them after a search in PBEsol, and corrected for its size", "program": "VASP 6.6.1, with our DFT code for the band gap and the permittivities, and pydefect 0.10.1 for the correction"}, "notes": ["This Li has no valence electron left to give once the defect's charge is −2, so at 0 the further holes are on the host's atoms. Only the nearest neighbours are listed, so longer bonds may be left out.", "The remaining notes are on the crystal's structure and ground state.", "The gap in r²SCAN is typically 20 to 30% too narrow, by our tests."], "caution": "Some of these results are doubtful; see the notes after them.", "structure": {"cell": {"a": 5.564, "c": 27.142}, "sites": [["K", "6c", 0, 0, 0.127], ["K", "6c", 0, 0, 0.2863], ["Li", "6c", 0, 0, 0.4075], ["Al", "3a", 0, 0, 0], ["Al", "3b", 0, 0, 0.5], ["H", "18h", 0.1445, 0.8555, 0.4608], ["H", "18h", 0.1512, 0.8488, 0.0372]], "relaxed_in": "r²SCAN", "starting_structure": "a calculated one from the Materials Project"}, "values": {"host_band_gap_eV": 3.69, "stable_charges": null, "transition_levels": [{"charges": "0/-2", "above_valence_band_eV": null, "below_conduction_band_eV": null}]}, "ground_state": {"method": "r²SCAN", "program": "our DFT code", "energy_above_hull_meV_per_atom": 0, "magnetic_order": "none"}, "notes_on_the_results": {"notes": ["Charges from +2 to −2 were calculated, in a supercell of 60 atoms whose images lie 9.6 Å apart. There, at one mean-value k-point, away from Γ, VASP relaxed 19 defect structures with PBEsol, and then, with r²SCAN, the best at each charge that the defect held. A relaxation stops, often at its first step in the second functional, once it is predicted to gain under 4 meV more in the first or 8 meV in the second, and that gain is counted. One that runs out of steps may have up to 50 meV left. The size correction (after Kumagai and Oba) uses a static permittivity of 7.5 to 8.3 by axis. Of two sites it is on the one that is lowest at a charge of −2, by 0.26 eV in PBEsol. Its other charges were started only there, and on another site its levels may differ.", "VASP then ran HSE06 on three of the defect's structures and on the perfect cell, with the atoms held. Those are the states that were stable in r²SCAN or might become so, and the hybrid hasn't tested any other charge. The valence-band top is the perfect cell's highest level, moved by r²SCAN's step from its k-point to the true top, and the gap of 3.7 eV is HSE06's by our DFT code.", "As the Fermi level rises through the gap, the defect's charge seems to go from 0 to −2. (0/−2) isn't settled: at a charge of −1, the search for a trapped hole found only one that has at most a quarter of its orbital on any one atom, and whose depth this method can't give. Whatever that state's energy, the charges 0 and −2 cross 2.54 eV above the valence-band top and 1.15 eV below the conduction-band bottom. The charge of 0 may not be stable at all, since the state at a charge of −1 may lie lower. No positive state was found to be stable in the gap (though the crossing (+1/0) lies only 0.09 eV inside the valence band).", "Counting from the valence-band top, the study from r²SCAN's energies, in the same gap, has (0/−2) unsettled at 2.47 eV.", "At a charge of −2, it has 6 H at 1.99 to 2.02 Å, where Al had 6 H at 1.77 Å. At a charge of 0, it has 4 H at 1.77 to 1.93 Å, where Al had 6 H at 1.77 Å (of which 2 H are now 2.26 Å away), and lies 0.3 Å off the site, and 2 H atoms have moved 1.1 Å off their sites, and two H have formed a bond of 0.74 Å.", "HSE06 often makes so wide a gap too narrow, by a few tenths of an eV or, in the widest, by over 2 eV, so levels may lie further from one edge or both than is given, and one just inside the true gap may be missed."], "on_the_method": {"known_error": "This sort of defect wasn't checked systematically, but donors' levels deeper than 0.1 eV were 0.3 eV from measured ones on average, and anion vacancies' 0.5 eV."}}, "run_times": {"this_property": ["Our DFT code, r²SCAN single point (20 atoms, 32 k-points): 5 s on 4 vCPUs (AMD EPYC).", "Our DFT code, HSE06 single point with band energies (20 atoms, 25 k-points, bands at 1 k-point): 47 s on 16 vCPUs (AMD EPYC).", "Our DFT code, r²SCAN single point with band energies (20 atoms, 108 k-points, bands at 4 k-points): 7 s on 4 vCPUs (AMD EPYC).", "Our DFT code, r²SCAN DFPT Γ-point phonons, permittivity and Born charges with their ground state (20 atoms, 32 k-points, further k-points of its own for the field's response): 18 s on 16 vCPUs (AMD EPYC).", "pydefect, finite-size charge corrections, 24 runs: 2 to 3 s each on 4 vCPUs, summing to 56 s.", "Its runs, timed or not, include those on the perfect crystal, and the semilocal search for the defect's structures."]}}